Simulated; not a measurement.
{"formula": "CuInSe2", "space_group": "I-42d", "property": "core-level shift in X-ray photoemission", "of": {"line": "Cu 2p", "reference": "copper, in space group 225"}, "method": {"name": "r²SCAN without spin–orbit coupling, with a core electron taken out of one atom in a supercell of 64 atoms, and the valence electrons relaxed (ΔSCF). Our own script subtracts the reference crystal's result", "program": "VASP 6.6.1", "known_error": "In our tests on 43 lines of metals it missed the measured shifts by 0.3 eV on average, and Pd's and Pt's in intermetallics were about 0.6 too high."}, "notes": ["A positive shift is a higher binding energy than the reference's. The initial-state part is from the level's depth in the ground state, and the screening part is positive where the hole is screened less well than in the reference. Satellites, vibrations and surfaces are left out.", "The level's depth is from the crystal's own cell, and the screening part from two runs of the supercell with the same settings, with the hole and without. There the hole's atom is a species of its own, and the others may have softer PAW files.", "The reference was calculated at its measured structure.", "The remaining notes are on the crystal's structure and ground state.", "r²SCAN puts Cu's and Ag's filled d levels too high, so such a compound's gap is typically 0.6 to 1.1 eV too narrow, and can close."], "caution": "Some of these results are doubtful; see the notes after them.", "values": {"binding_energy_from_the_fermi_level_eV": 932.12, "binding_energy_shift_eV": -0.58, "initial_state_part_eV": -1.39, "screening_part_eV": 0.81, "counted_from": "the Fermi level", "reference_counted_from": "the Fermi level"}, "structure": {"cell": {"a": 5.803, "c": 11.67}, "sites": [["Cu", "4a", 0, 0, 0], ["In", "4b", 0, 0, 0.5], ["Se", "8d", 0.2205, 0.25, 0.125]], "relaxed_in": "r²SCAN", "starting_structure": "a measured one from the Crystallography Open Database"}, "ground_state": {"method": "r²SCAN", "program": "our DFT code", "energy_above_hull_meV_per_atom": 0, "magnetic_order": "none"}, "notes_on_the_results": {"notes": ["The crystal has too few states at the Fermi level to take the hole's electron, so the supercell is left charged, with no correction for that. The energies may be too low by 0.1 to 0.3 eV."]}, "run_times": {"this_property": ["VASP, r²SCAN ground state with its core levels, 2 runs: 18 s (1 atom, 26×26×26 k-mesh) and 1.7 min (8 atoms, 432 k-points) on 16 vCPUs (AMD EPYC).", "VASP, r²SCAN ΔSCF core-level binding energy from a ground state and a core-hole run, 3 runs: from 3.9 min (27 atoms, 4×4×4 k-mesh) to 12 min (64 atoms, 16 k-points) on 16 vCPUs (AMD EPYC), summing to 24 min.", "Together these used 6.8 vCPU-hours.", "Its runs, timed or not, include those on its reference."]}}